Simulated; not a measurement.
{"formula": "Ba2HfS4", "space_group": "P2_1/m", "property": "spin–orbit splittings at the band edges", "method": {"name": "r²SCAN with spin–orbit coupling", "program": "dft", "known_error": "In our tests on 11 semiconductors with no atom heavier than tellurium, r²SCAN's split-off energies were typically 5% under the measured ones (in Carrier and Wei, arXiv:cond-mat/0403409), while its gaps are usually too narrow, and its spin splittings have had only one test against measurement (Sakano et al., arXiv:1205.3005)."}, "notes": ["The bands, and so the gap, were made self-consistent with spin–orbit coupling, with no atom moved.", "The crystal has an inversion, which with time reversal keeps every level twofold, so no band's spins are split.", "Coordinates of k are in the reciprocal axes of the conventional cell.", "The remaining notes are on the crystal's structure and ground state.", "The gap in r²SCAN+rVV10 is typically 20 to 30% too narrow, by our tests."], "structure": {"cell": {"a": 7.15, "b": 6.942, "c": 8.874, "beta": 109.12}, "sites": [["Ba", "2e", 0.2082, 0.25, 0.0475], ["Ba", "2e", 0.2801, 0.25, 0.5693], ["Hf", "2e", 0.7716, 0.25, 0.2027], ["S", "2e", 0.5702, 0.25, 0.3689], ["S", "2e", 0.5964, 0.25, 0.9249], ["S", "4f", 0.0016, 0.008, 0.7342]], "relaxed_in": "r²SCAN+rVV10", "starting_structure": "a calculated one from the Alexandria database"}, "values": {"r²SCAN_gap_without_the_coupling_eV": 2.9, "r²SCAN_gap_with_the_coupling_eV": 2.9, "valence_top_at": "zone-boundary point k = (0.5, 0, 0)", "conduction_bottom_at": "zone-boundary point k = (0.5, 0, 0)", "valence_spin_splitting_meV": 0, "valence_spin_splitting_coefficient_α_eV_Å": 0, "conduction_spin_splitting_meV": 0, "conduction_spin_splitting_coefficient_α_eV_Å": 0}, "ground_state": {"method": "r²SCAN+rVV10", "program": "dft", "energy_above_hull_meV_per_atom": 100, "magnetic_order": "none"}, "notes_on_the_results": {"notes": ["Without the coupling, neither edge is a threefold level that lies clear of the other bands, so no split-off energy is given.", "The remaining notes are on the crystal's structure and ground state.", "Another structure of this formula, one from the Materials Project in space group I4/mmm, lies 98 meV per atom below the crystal."]}, "run_times": {"this_property": ["r²SCAN single point, 2 runs (14 atoms): 13 s (24 k-points) and 32 s (96 k-points) on 4 vCPUs (AMD EPYC).", "r²SCAN single point with band energies (14 atoms, 24 k-points, bands at 77 k-points): 13 s on 16 vCPUs (AMD EPYC).", "r²SCAN single point with band energies (14 atoms, 24 k-points, bands at 18 k-points): 15 s on 4 vCPUs (AMD EPYC).", "r²SCAN+SOC single point with band energies (14 atoms, 24 k-points, with a search for the band edges over many further k-points): 23 s on 16 vCPUs (AMD EPYC).", "Together these used 14 vCPU-minutes."]}}